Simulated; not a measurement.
{"formula": "C10H8HgI2N2S2", "space_group": "C2/c", "property": "spin–orbit splittings at the band edges", "method": {"name": "r²SCAN with spin–orbit coupling", "program": "dft", "known_error": "In our tests on 11 semiconductors with no atom heavier than tellurium, r²SCAN's split-off energies were typically 5% under the measured ones (in Carrier and Wei, arXiv:cond-mat/0403409), while its gaps are usually too narrow, and its spin splittings have had only one test against measurement (Sakano et al., arXiv:1205.3005)."}, "notes": ["The bands, and so the gap, were made self-consistent with spin–orbit coupling, with no atom moved.", "The crystal has an inversion, which with time reversal keeps every level twofold, so no band's spins are split.", "Coordinates of k are in the reciprocal axes of the conventional cell.", "The remaining notes are on the crystal's structure and ground state.", "The gap in r²SCAN+rVV10 is typically 20 to 30% too narrow, by our tests.", "With spin–orbit coupling a gap in r²SCAN+rVV10 is usually too narrow, so it needn't be nearer the real one than the gap without."], "values": {"r²SCAN_gap_without_the_coupling_eV": 3.24, "r²SCAN_gap_with_the_coupling_eV": 3.09, "valence_top_at": "near k = (0.5, 0, 0.17)", "conduction_bottom_at": "near k = (0.29, 0.04, −0.04)", "valence_spin_splitting_meV": 0, "valence_spin_splitting_coefficient_α_eV_Å": 0, "conduction_spin_splitting_meV": 0, "conduction_spin_splitting_coefficient_α_eV_Å": 0}, "structure": {"cell": {"a": 14.015, "b": 10.033, "c": 10.945, "beta": 94.83}, "sites": [["N", "8f", 0.0247, 0.1817, 0.4146], ["H", "8f", 0.0978, 0.3113, 0.8633], ["H", "8f", 0.1082, 0.1406, 0.0266], ["H", "8f", 0.1595, 0.2357, 0.3691], ["H", "8f", 0.1814, 0.4144, 0.5256], ["Hg", "4e", 0, 0.0165, 0.25], ["C", "8f", 0.0392, 0.2991, 0.9207], ["C", "8f", 0.0427, 0.3776, 0.5942], ["C", "8f", 0.045, 0.2032, 0.0119], ["C", "8f", 0.1038, 0.2566, 0.4298], ["C", "8f", 0.116, 0.356, 0.5174], ["S", "8f", 0.0608, 0.5044, 0.706], ["I", "8f", 0.1844, 0.048, 0.733]], "relaxed_in": "r²SCAN+rVV10", "starting_structure": "a measured one from the Crystallography Open Database"}, "ground_state": {"method": "r²SCAN+rVV10", "program": "dft", "energy_above_hull_meV_per_atom": 251, "magnetic_order": "none"}, "notes_on_the_results": {"notes": ["Without the coupling, neither edge is a threefold level that lies clear of the other bands, so no split-off energy is given."]}, "run_times": {"this_property": ["r²SCAN single point, 2 runs (50 atoms): 10 s (18 k-points) and 19 s (60 k-points) on 16 vCPUs (AMD EPYC).", "r²SCAN single point with band energies, 4 runs (50 atoms, 18 k-points): from 16 s (bands at 9 k-points) to 29 s (bands at 52 k-points) on 16 vCPUs (AMD EPYC), summing to 83 s.", "r²SCAN+SOC single point with band energies (50 atoms, 18 k-points, with a search for the band edges over many further k-points): 34 s on 16 vCPUs (AMD EPYC).", "Together these used 39 vCPU-minutes."]}}